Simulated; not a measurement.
{"material": "Y₃Si₅ on AlN(0001)", "family": "contacts to nitride semiconductors", "design": {"semiconductor": "AlN", "face": "(0001)", "contact": "Y3Si5"}, "name": "Y₃Si₅ on AlN(0001)", "semiconductor": "AlN", "semiconductor_face": "(0001)", "contact": "Y3Si5", "contact_structure": "AlB₂ type with ordered vacancies", "contact_space_group": "P-62m", "spin": "none, so any magnetic order is left out", "terminating_element": null, "segregated_element": null, "method": "Periodic cells of alternating semiconductor and contact, each with two interfaces and its own orientation of the contact, which takes the strain. The learned potential PET-MAD chose each cell's endings and arrangement. Our DFT code then relaxed all but the semiconductor's middle in r²SCAN (PAW, 480 eV). A barrier joins r²SCAN's Fermi level to the bulk's HSE06 band edges through the electrostatic potential in that middle, with spin–orbit coupling in the valence edge. It is the named face's, and the interface energy is the mean of that face's and the opposite one's. The interface energy is against the bulk semiconductor and the strained contact, whose strain energy is the learned potential's, at the chemical potentials given, which are in the middle of any range that is left free, and against the pure element for any added atoms. That with no reservoir has each cell at the potentials that favour it least, of those that the two crystals allow. A relaxation has settled once its forces are under 0.12 eV/Å and the next step promises under 0.03 eV, or once they are under 0.35 eV/Å and two steps have gained under 0.03 eV.", "check_against_measurements": {"summary": "This method failed its comparison with measurements on such contacts. Against published electron barriers of 13 contacts on GaN and AlN, it was 1.16 eV off (root mean square), though studies of n-type and p-type layers differ by more than that among themselves. Within one study, the difference between two contacts was 1.00 eV off, which is worse than the 0.42 eV of predicting none. AlGaN₂, BN, most compounds and interface energies are unchecked. That comparison came before the search was made to favour stoichiometric faces, and a rerun of most of its cases was still worse than predicting none. The calculated gaps of GaN and AlN are 3.15 and 5.61 eV, against a measured 3.43 (Liu et al., MRS Proceedings) and 6.02 (Physical Review B 82, 075208, 2010). So these values are this method's, and aren't known to be a real contact's.", "properties": {}}, "notes": ["with one cell, the barrier is that of the arrangement found, and another search could give a different one", "on this polar face the barrier is rough, as the potential's slope in the semiconductor's middle is followed in a straight line to the face", "every interface is clean and at 0 K; the search lets the outer 3 to 4 Å of each crystal mix, which for a reactive metal can take up most or all of the contact, as that may be only 11 Å thick", "the search is short and can miss the lowest arrangement, and the barriers have no image lowering or band bending", "the k-mesh is shifted to leave out the zone's centre, so states at a band's very edge aren't sampled; a negative barrier means that the Fermi level lies in the band, and its size is rough", "VASP supplied the band edges' small steps from the k-mesh to the true extrema, and the spin–orbit shift", "in choosing the cells, any more or less N than a stoichiometric face has was priced at whichever end of the semiconductor's range of chemical potentials favours it least", "the search could add or remove outer atoms, so the element that meets the contact needn't be the one that usually ends this face"], "electron_barrier_eV": 2.64, "hole_barrier_eV": 2.97, "hse06_band_gap_eV": 5.61, "interface_energy_J_per_m2": 1.39, "interface_energy_with_no_reservoir_J_per_m2": 1.53, "values_are": "means over the cells", "cells_without_a_result": 0, "barrier_standard_error_eV": 0.27, "barrier_standard_error_is": "from the 0.27 eV by which such a contact's cells usually scatter", "chemical_potentials_against_the_elements_eV": {"Al": -1.63, "N": -1.63, "Y": -0.96, "Si": -0.58}, "cells": [{"contact_face": "(0001)", "contact_strains_percent": [-6.5, -6.5], "area_angstrom2": 33.4, "formula": "Al36N36Si19Y12", "electron_barrier_eV": 2.64, "hole_barrier_eV": 2.97, "interface_energy_J_per_m2": 1.39, "rough_electron_barrier_at_the_opposite_face_eV": 2.08, "k_mesh": [6, 6, 1], "largest_force_eV_per_angstrom": 0.093, "relaxation_settled": true, "thickest_mixed_layer_angstrom": 0.0, "contact_atoms": 31, "contact_atoms_over_3.6_angstrom_from_the_semiconductors": 24, "structure_from_the_learned_potential": {"lattice_angstrom": [[6.212, 0.0, 0.0], [-3.106, 5.38, 0.0], [0.306, 2.063, 40.226]], "species": ["Si", "Si", "Si", "Si", "Si", "Y", "Y", "Y", "N", "N", "N", "N", "Al", "Al", "Al", "Al", "N", "N", "N", "N", "Al", "Al", "Al", "Al", "N", "N", "N", "N", "Al", "Al", "Al", "Al", "N", "N", "N", "N", "Al", "Al", "Al", "Al", "N", "N", "N", "N", "Al", "Al", "Al", "Al", "N", "N", "N", "N", "Al", "Al", "Al", "Al", "N", "N", "N", "N", "Al", "Al", "Al", "Al", "N", "N", "N", "N", "Al", "Al", "Al", "Al", "N", "N", "N", "N", "Al", "Al", "Al", "Al", "Si", "Si", "Si", "Si", "Y", "Y", "Y", "Si", "Si", "Si", "Si", "Si", "Y", "Y", "Y", "Si", "Si", "Si", "Si", "Si", "Y", "Y", "Y"], "cartesian_positions_angstrom": [[1.546, 2.699, -14.499], [-1.564, 4.495, -14.462], [-0.783, 2.261, -14.432], [2.323, 4.934, -14.433], [3.092, 0.909, -14.43], [0.696, 0.915, -12.348], [0.421, 4.328, -12.352], [3.514, 2.861, -12.343], [1.553, 2.687, -10.479], [4.63, 2.694, -10.306], [0.017, 0.02, -10.307], [0.009, 5.35, -10.303], [1.602, 4.484, -9.654], [3.086, 1.744, -9.654], [-0.03, 1.833, -9.652], [-1.554, 4.482, -9.651], [3.094, 1.789, -7.79], [1.562, 4.474, -7.79], [0.003, 1.804, -7.789], [-1.553, 4.482, -7.779], [4.651, 2.692, -7.165], [0.006, 0.004, -7.165], [0.001, 5.371, -7.166], [1.553, 2.689, -7.151], [-0.001, 0.002, -5.286], [-1.556, 2.687, -5.286], [3.108, -0.002, -5.286], [1.553, 2.689, -5.278], [1.554, 4.484, -4.667], [3.106, 1.79, -4.667], [-1.553, 4.482, -4.671], [-0.002, 1.793, -4.667], [1.553, 4.483, -2.781], [3.106, 1.793, -2.781], [-1.553, 4.483, -2.781], [0.0, 1.793, -2.781], [0.0, 0.0, -2.193], [-1.553, 2.69, -2.193], [3.106, 0.0, -2.193], [1.553, 2.69, -2.193], [0.0, 0.0, -0.294], [-1.553, 2.69, -0.294], [3.106, 0.0, -0.294], [1.553, 2.69, -0.294], [1.553, 4.483, 0.294], [3.106, 1.793, 0.294], [-1.553, 4.483, 0.294], [0.0, 1.793, 0.294], [1.553, 4.483, 2.193], [3.106, 1.793, 2.193], [-1.553, 4.483, 2.193], [0.0, 1.793, 2.193], [0.0, 0.0, 2.781], [-1.553, 2.69, 2.781], [3.106, 0.0, 2.781], [1.553, 2.69, 2.781], [0.004, 0.0, 4.687], [-1.555, 2.689, 4.684], [3.108, 0.001, 4.688], [1.548, 2.69, 4.689], [1.557, 4.485, 5.263], [3.103, 1.796, 5.262], [-1.55, 4.48, 5.264], [-0.006, 1.793, 5.267], [3.095, 1.8, 7.173], [1.567, 4.489, 7.173], [-1.54, 4.476, 7.176], [-0.015, 1.792, 7.183], [3.117, 0.005, 7.731], [1.538, 2.695, 7.734], [-3.085, 5.376, 7.748], [4.642, 2.689, 7.762], [3.145, 0.009, 9.636], [1.503, 2.701, 9.642], [-3.045, 5.363, 9.669], [4.61, 2.676, 9.704], [1.587, 4.485, 10.225], [-0.026, 1.774, 10.248], [3.028, 1.781, 10.256], [-1.478, 4.475, 10.274], [2.081, 1.482, 12.699], [1.9, 4.47, 12.725], [-0.51, 4.315, 12.743], [-0.33, 1.542, 12.746], [-2.353, 4.916, 14.906], [3.893, 1.028, 14.912], [0.896, 2.964, 15.001], [1.86, 4.752, 17.099], [1.858, 1.185, 17.097], [-0.474, 1.595, 17.108], [3.422, 2.968, 17.05], [-0.474, 4.348, 17.104], [3.86, 1.079, 19.258], [-2.35, 4.858, 19.259], [0.924, 2.97, 19.262], [1.85, 4.764, 21.434], [1.846, 1.177, 21.433], [-0.474, 1.611, 21.436], [3.384, 2.97, 21.435], [-0.471, 4.332, 21.436], [3.862, 1.086, 23.611], [-2.344, 4.858, 23.611], [0.919, 2.969, 23.611]]}, "structure_relaxed_in_r2scan": {"lattice_angstrom": [[6.212, 0.0, 0.0], [-3.106, 5.38, 0.0], [0.309, 2.055, 40.212]], "species": ["Si", "Si", "Si", "Si", "Si", "Y", "Y", "Y", "N", "N", "N", "N", "Al", "Al", "Al", "Al", "N", "N", "N", "N", "Al", "Al", "Al", "Al", "N", "N", "N", "N", "Al", "Al", "Al", "Al", "N", "N", "N", "N", "Al", "Al", "Al", "Al", "N", "N", "N", "N", "Al", "Al", "Al", "Al", "N", "N", "N", "N", "Al", "Al", "Al", "Al", "N", "N", "N", "N", "Al", "Al", "Al", "Al", "N", "N", "N", "N", "Al", "Al", "Al", "Al", "N", "N", "N", "N", "Al", "Al", "Al", "Al", "Si", "Si", "Si", "Si", "Y", "Y", "Y", "Si", "Si", "Si", "Si", "Si", "Y", "Y", "Y", "Si", "Si", "Si", "Si", "Si", "Y", "Y", "Y"], "cartesian_positions_angstrom": [[1.551, 2.699, -14.479], [-1.556, 4.496, -14.453], [-0.775, 2.262, -14.42], [2.326, 4.932, -14.425], [3.098, 0.905, -14.422], [0.727, 0.908, -12.364], [0.408, 4.304, -12.367], [3.51, 2.887, -12.36], [1.553, 2.69, -10.416], [4.625, 2.697, -10.259], [0.024, 0.024, -10.26], [0.009, 5.347, -10.259], [1.6, 4.49, -9.662], [3.088, 1.748, -9.662], [-0.03, 1.831, -9.661], [-1.553, 4.483, -9.657], [3.092, 1.787, -7.764], [1.564, 4.474, -7.764], [0.001, 1.807, -7.764], [-1.554, 4.483, -7.751], [4.65, 2.692, -7.178], [0.006, 0.006, -7.178], [0.002, 5.37, -7.178], [1.553, 2.69, -7.16], [-0.0, 0.004, -5.276], [-1.556, 2.688, -5.275], [3.109, -0.002, -5.276], [1.553, 2.69, -5.267], [1.555, 4.485, -4.679], [3.106, 1.79, -4.679], [-1.553, 4.483, -4.684], [-0.003, 1.794, -4.679], [1.553, 4.483, -2.781], [3.106, 1.793, -2.781], [-1.553, 4.483, -2.781], [0.0, 1.793, -2.781], [0.0, 0.0, -2.193], [-1.553, 2.69, -2.193], [3.106, 0.0, -2.193], [1.553, 2.69, -2.193], [0.0, 0.0, -0.294], [-1.553, 2.69, -0.294], [3.106, 0.0, -0.294], [1.553, 2.69, -0.294], [1.553, 4.483, 0.294], [3.106, 1.793, 0.294], [-1.553, 4.483, 0.294], [0.0, 1.793, 0.294], [1.553, 4.483, 2.193], [3.106, 1.793, 2.193], [-1.553, 4.483, 2.193], [0.0, 1.793, 2.193], [0.0, 0.0, 2.781], [-1.553, 2.69, 2.781], [3.106, 0.0, 2.781], [1.553, 2.69, 2.781], [0.003, 0.002, 4.679], [-1.556, 2.691, 4.676], [3.107, 0.002, 4.679], [1.547, 2.692, 4.68], [1.556, 4.487, 5.27], [3.102, 1.797, 5.269], [-1.55, 4.482, 5.272], [-0.008, 1.794, 5.274], [3.092, 1.8, 7.164], [1.564, 4.491, 7.166], [-1.542, 4.479, 7.17], [-0.02, 1.794, 7.176], [3.115, 0.008, 7.752], [1.534, 2.696, 7.749], [-3.087, 5.377, 7.767], [4.636, 2.69, 7.781], [3.144, 0.015, 9.642], [1.5, 2.704, 9.638], [-3.046, 5.367, 9.67], [4.603, 2.681, 9.701], [1.589, 4.487, 10.238], [-0.032, 1.78, 10.264], [3.023, 1.787, 10.275], [-1.481, 4.475, 10.298], [2.084, 1.513, 12.697], [1.914, 4.425, 12.713], [-0.485, 4.296, 12.737], [-0.309, 1.555, 12.747], [-2.346, 4.921, 14.916], [3.89, 0.99, 14.922], [0.934, 2.954, 15.021], [1.866, 4.751, 17.092], [1.867, 1.169, 17.087], [-0.465, 1.587, 17.108], [3.42, 2.956, 17.044], [-0.462, 4.336, 17.107], [3.855, 1.043, 19.248], [-2.351, 4.87, 19.246], [0.963, 2.962, 19.246], [1.856, 4.757, 21.429], [1.856, 1.166, 21.43], [-0.467, 1.61, 21.429], [3.396, 2.961, 21.429], [-0.465, 4.318, 21.432], [3.862, 1.056, 23.615], [-2.348, 4.865, 23.621], [0.949, 2.96, 23.62]]}}], "notes_on_the_results": {"notes": ["the search could add or remove atoms at the chemical potentials given, as if from a reservoir, and the interface energy includes what that gained; had the two crystals been their only source, with pure elements left over, the same cells would give 1.53 J/m², or less if those elements reacted in turn"]}, "run_times": ["structure search with the learned potential PET-MAD (103 atoms): 380 s on 16 vCPUs (Intel Xeon).", "r²SCAN relaxation in our DFT code (103 atoms): 110 s on 16 vCPUs (AMD EPYC).", "r²SCAN single point in our DFT code (103 atoms): 342 s on 16 vCPUs (Intel Xeon)."]}